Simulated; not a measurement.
{"fragment": "C2H2", "formula": "C2H2", "covered_by": "CH*, 8 in the cell, or 7.8 a nm²", "face": "Ir(111)", "about": "Part of a network of reactions for the thermal atomic layer deposition of Ir on itself. The slab was cut from the crystal at rev-vdW-DF2's lattice (a = 3.859 Å), and is 11.1 Å thick, with its lowest 67% of atoms held. In rev-vdW-DF2's tests of this slab with Cl, CO and an adatom, a finer k-mesh than the energies' moved an energy of adsorption by up to 0.02 eV (1.0%), a wider cell (where the site was the same) by 0.05 eV (2.3%), and more held layers by 0.06 eV (2.9%), where the percentages are of those energies' mean size.", "method": "Plane-wave PAW DFT in our DFT code. rev-vdW-DF2 made the structures and vibrations, from starts that learned potentials proposed, and r²SCAN+rVV10, optB88-vdW and RPBE are single points on those structures. optB88-vdW is close kin to rev-vdW-DF2, so their agreement shows little. RPBE has no dispersion, so it binds large fragments too weakly, to the slab and to each other. A star marks what is adsorbed. Energies are electronic, with no zero-point energy unless they say so. PET-MAD ran with D3 dispersion. The slab is Ir96, with its lowest 64 atoms held, in a cell of 1.03 nm² by 27.5 Å, with a dipole correction. Its k-mesh is 2×2 shifted for structures and 3×3 shifted for energies, which are extrapolated from a Gaussian smearing of 0.2 eV. Each energy had a search for lower electronic states. rev-vdW-DF2's also tested for a magnet, and the other methods have spin only where it found one. In a bond or a structure the slab's atoms are marked (s) and the layer's (l), and z is from the slab's highest atom under the layer alone. Atoms count as bonded within 1.22 times the sum of their covalent radii plus 0.1 Å, and hollows of different stacking aren't told apart. Wavenumbers are with the slab held still, so by the reduced mass the stretch of a bond to one of its atoms is too low, by up to about half where that atom is much the lighter. The layer is held still too, so the stretch of a heavy atom's bond to one of its light atoms can be several times too low. The layer's copies are spectators, and whatever the equation names is added to them. Every structure has that same count, which stay whole on the slab but are arranged anew, and its energy is taken against the layer alone, as its own search arranged it, which needn't be the lowest way. What is added can squeeze the spectators into the rest of a small cell, which can cost more than on a wide face at this coverage. Only a metal atom that is added, bare or in a complex, may bond to spectators, and not if one of its ligands is their like. Any other bond to one counts as another species, and so as another step. Whether such a layer would form, or last at a process's temperature, isn't tested here.", "the_layer_alone_in_rev-vdW-DF2": {"copies_by_their_bonds": {"C to 3 Ir": 8}}, "known_errors": ["Against 9 binding energies of H, O and small molecules on Ru, Rh and Ir, derived from measurements, the mean absolute error was 0.33 eV (29% of the mean size) in rev-vdW-DF2, 0.49 (43%) in r²SCAN+rVV10, 0.33 (29%) in optB88-vdW and 0.29 (25%) in RPBE. In rev-vdW-DF2, all of them were too strong. RPBE's error is mostly that of NH₃ and two alkanes, which it binds too weakly or not at all. In rev-vdW-DF2, 7 differences between them of over 0.2 eV (0.61 on average) were 25% off, and 100% had the right sign. So rev-vdW-DF2 missed our pass mark (0.2 eV and 25%, with differences under 50% off and 85% right in sign). Trends between faces are barely tested. No measured case had a halogen, a precursor or a large ligand, or was on Mo or a compound.", "That check is of clean faces. Among spectators only two values were checked, water's binding among O on Ru and CO's barrier to burning among O on Rh (with 0.44 of a layer, against the measured 0.5), and the mean absolute error was 0.18 eV (20% of the mean size) in rev-vdW-DF2, 0.33 (37%) in r²SCAN+rVV10, 0.18 (21%) in optB88-vdW and 0.27 (30%) in RPBE. These are too few for a pass.", "A lower arrangement may exist. A fragment that is no step's reactant has seldom had such a start.", "Of 161 random states and tops on covered faces, a search twice as long from another seed found one lower by over 0.1 eV for 29 (18%), by 1.12 eV at most, and only a higher one for 25. It found one for 1 of the 2 that had none.", "In 14 random cases with no spin in the narrower cells, VASP's r²SCAN+rVV10 gave the saddles' heights over their two ends within 0.008 eV of this program's on average (1.0% of their mean size), and 0.04 eV at worst."], "search": "The learned potential PET-MAD relaxed 56 starts, and then 32 changes to the lowest. Some were set aside, as it bonded to a spectator (1 start). Another learned potential relaxed the lowest again. DFT relaxed 4 of the proposed structures.", "reaction": "C2H2(g) → C2H2*", "its_energy_eV": {"covered": {"rev-vdW-DF2": -2.29, "r²SCAN+rVV10": -2.56, "optB88-vdW": -2.1, "RPBE": -1.41, "range": "1.15 eV, 55% of their mean size (0.46 eV without RPBE)", "signs": "agree"}, "clean": {"rev-vdW-DF2": -3.06, "r²SCAN+rVV10": -3.38, "optB88-vdW": -2.89, "RPBE": -2.31}}, "rise_from_the_clean_face_eV": {"rev-vdW-DF2": 0.77, "r²SCAN+rVV10": 0.82, "optB88-vdW": 0.79, "RPBE": 0.9, "range": "0.13 eV, 16% of their mean size (0.05 eV without RPBE)", "signs": "agree"}, "in_rev-vdW-DF2": {"bonded": "C to 2 Ir (×2)", "bonded_on_the_clean_face": "C to 2 Ir (×2)", "bonds_to_the_slab_Å": {"C1–Ir(s)": [2.04, 2.19], "C3–Ir(s)": [2.05, 2.18]}, "own_bonds_Å": {"C1–H2": 1.09, "C1–C3": 1.39, "C3–H4": 1.09}, "bader_charge_e": -0.29, "bader_charges_e": {"C1": -0.2, "H2": 0.06, "C3": -0.2, "H4": 0.06}, "work_function_eV": {"the_layer_alone": 4.19, "with_it": 3.9}, "wavenumbers_cm-1": "298 307 378 547 630 779 870 983 1135 1296 3026 3046", "to_the_nearest_spectators_Å": ["C1–C(l) 2.84", "C3–C(l) 2.85", "C1–C(l) 3.47"], "structure_Å": "C1 0.00 0.00 1.54; H2 0.01 0.75 2.34; C3 0.71 -1.20 1.56; H4 1.34 -1.55 2.37; Ir(s) -1.26 0.05 -0.06; Ir(s) 1.41 -0.02 -0.13; Ir(s) 0.08 -2.35 -0.02; C(l) -2.71 0.75 1.15; C(l) -1.26 -3.24 1.20; C(l) 1.40 3.15 1.17"}, "run_times": ["a search for a fragment's layers with the learned potential PET-MAD (136 atoms): 1,180 s on 16 vCPUs (AMD EPYC).", "anneals by molecular dynamics, and relaxations with a learned potential, and not DFT (112 atoms): 98 s on one shared H100.", "relaxations with a learned potential, and not DFT, 2 runs (112 to 116 atoms): 1 s each on one shared H100.", "rev-vdW-DF2 relaxation of a slab in our DFT code, 8 runs (112 to 116 atoms): 75 to 234 s each on 16 vCPUs (AMD EPYC).", "rev-vdW-DF2 single point on a slab in our DFT code, with a search for lower electronic states, 3 runs (112 to 116 atoms): 88 to 734 s each on 16 vCPUs (AMD EPYC, Intel Xeon).", "a search for a fragment's poses with the learned potential PET-MAD (100 atoms): 113 s on 16 vCPUs (AMD EPYC).", "a search for a fragment's poses among spectators with the learned potential PET-MAD (116 atoms): 282 s on 16 vCPUs (AMD EPYC).", "r²SCAN+rVV10 single point on a slab in our DFT code, with a search for lower electronic states, 2 runs (112 to 116 atoms): 234 to 675 s each on 16 vCPUs (AMD EPYC, Intel Xeon).", "optB88-vdW single point on a slab in our DFT code, with a search for lower electronic states, 2 runs (112 to 116 atoms): 85 to 120 s each on 16 vCPUs (AMD EPYC, Intel Xeon).", "RPBE single point on a slab in our DFT code, with a search for lower electronic states, 2 runs (112 to 116 atoms): 56 to 211 s each on 16 vCPUs (AMD EPYC, Intel Xeon).", "rev-vdW-DF2 force constants of an adsorbate by finite differences in our DFT code (116 atoms): 895 s on 16 vCPUs (Intel Xeon)."]}